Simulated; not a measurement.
{"formula": "Ba2EuSbO6", "space_group": "Fm-3m", "property": "relaxed structure and ground state", "method": {"name": "LDA", "program": "dft", "in_general": "The crystal is relaxed with density functional theory in a plane-wave PAW code, using LDA, the local density approximation, with spin. DFT starts from a learned potential's guess (PET-MAD or PET-OMat) where that lies near the starting structure, and from the starting structure too where the guess goes far. A few collinear magnetic orders are tried wherever a moment survives, and the relaxation keeps the starting symmetry unless such an order lowers it. All this is at 0 K, for perfectly ordered crystals, without zero-point energy, spin–orbit coupling, a Hubbard U or long-range dispersion forces.", "caveats": ["The ground state's runs didn't search the filling of the open d or f shell, so a state of lower energy, perhaps with a gap, may have been missed.", "Its PAW files were made for PBE, and in tests two programs' LDA formation energies typically differed by 0.01 eV per atom, and by 0.02 in oxides."]}, "notes": ["Eu's 4f electrons are in the valence. Functionals often place such levels poorly, and we haven't tested LDA on them."], "caution": "Some of these results are doubtful; see the notes after them.", "structure": {"cell": {"a": 8.396}, "sites": [["Ba", "8c", 0.25, 0.25, 0.25], ["Eu", "4a", 0, 0, 0], ["Sb", "4b", 0.5, 0.5, 0.5], ["O", "24e", 0.2646, 0, 0]], "relaxed_in": "LDA", "starting_structure": "a measured one from the Crystallography Open Database", "before_relaxation": {"space_group": "Fm-3m", "cell": {"a": 8.489}, "sites": [["Ba", "8c", 0.25, 0.25, 0.25], ["Eu", "4a", 0, 0, 0], ["Sb", "4b", 0.5, 0.5, 0.5], ["O", "24e", 0.265, 0, 0]]}}, "values": {"volume_Å3_per_atom": 14.8, "density_g_per_cm3": 7.23, "formation_energy_eV_per_atom": -2.844, "band_gap_eV": 0.0, "magnetic_order": "ferromagnetic", "net_spin_moment_μB_per_formula_unit": 6.0, "largest_atomic_spin_moment_μB": 5.86}, "measured": ["Measured at an unlisted temperature: a = 8.489 Å (Zeitschrift für anorganische und allgemeine Chemie 510, 194, 1984; COD 1535913). The relaxed volume is 3.2% smaller. In the measured cell, the relaxed fractional coordinates put every atom within 0.01 Å of its measured place."], "notes_on_the_results": {"notes": ["Relaxed Ba₂EuSbO₆: space group Fm-3m, 10 atoms in the primitive cell, 14.80 Å³ per atom, 7.23 g/cm³", "Neighbours: Ba has 12 O at 2.97 Å [BaO₁₂ cuboctahedron]. Eu has 6 O at 2.22 Å [EuO₆ octahedron]. Sb has 6 O at 1.98 Å [SbO₆ octahedron]. O has 1 Sb at 1.98 Å, 1 Eu at 2.22 Å and 4 Ba at 2.97 Å. The shortest Ba–Eu distance is 3.64 Å and Ba–Sb 3.64 Å.", "Formation energy: −2.844 eV per atom, from bcc Ba (space group Im-3m), bcc Eu (space group Im-3m, antiferromagnetic in LDA), rhombohedral Sb (space group R-3m) and O₂ molecules.", "A moment of about 6 μB marks Eu as trivalent, or nearly so. The real trivalent ion has no moment in its ground state, since its orbital moment, which is left out here, cancels its spin. Functionals also tend to put its one empty majority-spin 4f level too low, which can make a gap far too narrow.", "Magnetism: ferromagnetic, with a net moment of 6.00 μB per formula unit (μ₀M = 0.473 T). The moments within atomic spheres, whose radii are about 0.4 of each atom's shortest bond and so grow with it, are Eu 5.86 μB.", "This is the lowest state found from eight collinear starts. On the structure relaxed from parallel spins, rougher runs with fewer k-points give the states these energies in meV per Eu, by the share of Eu–Eu pairs that are opposed: parallel, 0; 1/4 at 5.94 Å, +18.3; half at 5.94 Å, +38; 2/3 at 5.94 Å, +59. With each relaxed and with the full k-points, the best other state of short period lies 37 meV per Eu higher. An order that turns over less often, as with two layers up and two down, or unevenly, as with one spin in four, lies closer to parallel spins, at +18.2 meV per Eu with the full k-points, but isn't counted as the best other state.", "Band gap (LDA): none, so it is a metal. The density of states at the Fermi level, averaged over about 0.1 eV, is 0.77 per eV per atom. Its spin polarisation is 100%, in favour of the majority spin. It is a half-metal: the minority spin has a gap of 4.37 eV, with the Fermi level 1.26 eV above the gap's lower edge."], "on_the_method": {"caveats": ["A moment of about 6 μB marks Eu as trivalent, or nearly so. The real trivalent ion has no moment in its ground state, since its orbital moment, which is left out here, cancels its spin. Functionals also tend to put its one empty majority-spin 4f level too low, which can make a gap far too narrow."]}}, "run_times": {"this_calculation": ["LDA single point, 13 runs (spin-polarised): from 6 s (10 atoms, 4×4×4 k-mesh) to 17 s (10 atoms, 9×9×9 k-mesh) on 4 vCPUs (AMD EPYC), summing to 2.3 min.", "LDA single point, 3 runs (spin-polarised): from 9 s (40 atoms, 64 k-points, light settings) to 25 s (40 atoms, 256 k-points) on 16 vCPUs (AMD EPYC), summing to 44 s.", "LDA relaxation (10 atoms, 7×7×7 k-mesh, spin-polarised, 5 steps): 18 s on 4 vCPUs (AMD EPYC).", "LDA relaxation, 2 runs (spin-polarised): 10 s (10 atoms, 7×7×7 k-mesh, 7 steps) and 22 s (20 atoms, 338 k-points, 4 steps) on 16 vCPUs.", "LDA single point with band energies, 2 runs (10 atoms, 1,024 k-points, spin-polarised): 10 s (bands at 2 k-points) and 15 s (bands at 68 k-points) on 4 vCPUs (AMD EPYC).", "Together these used 32 vCPU-minutes."]}}